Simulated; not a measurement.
{"formula": "YAlO3", "space_group": "Pnma", "property": "shifts of the vibrations at Γ with pressure", "method": {"name": "harmonic modes at Γ, from force constants by perturbation theory in r²SCAN, in cells with 2% less and more volume, with the shape and atoms relaxed", "program": "The DFT code, with our own scripts for the modes and their slopes", "known_error": "In our tests on 14 insulators without moments, half of 62 measured slopes, all under 10 cm⁻¹ per GPa, were met within 0.4, and nine in ten within 1.1."}, "notes": ["A Grüneisen parameter is −d ln ν/d ln V, and a slope is that times the frequency over the bulk modulus, both at zero pressure and 0 K.", "In our tests, two codes' Grüneisen parameters differed by up to 0.15 for lines above 170 cm⁻¹, and mostly by up to 0.4 for those from 90 to 150, and none under 90 was compared. For a line near 90 cm⁻¹ that pressure softens fast, they were −5.9 and −4.4.", "Polar modes are taken at their transverse frequencies.", "The remaining notes are on the crystal's structure and ground state.", "The gap in r²SCAN is typically 20 to 30% too narrow, by our tests."], "structure": {"cell": {"a": 5.326, "b": 7.378, "c": 5.18}, "sites": [["Y", "4c", 0.0528, 0.25, 0.4879], ["Al", "4a", 0, 0, 0], ["O", "4c", 0.4783, 0.25, 0.584], ["O", "8d", 0.2066, 0.5443, 0.7063]], "relaxed_in": "r²SCAN", "starting_structure": "a calculated one from the Materials Project"}, "values": {"highest_mode_slope_cm-1_per_GPa": 5.5, "highest_mode_gruneisen_parameter": 1.56, "least_gruneisen_parameter_of_modes_from_50_cm-1": -0.17, "modes": [{"frequency_cm-1": 147, "symmetry": "Ag", "allowed_in": "Raman", "gruneisen_parameter": 0.3, "slope_cm-1_per_GPa": 0.2, "kinetic_energy_and_motion": "Y 93%"}, {"frequency_cm-1": 192, "symmetry": "Ag", "allowed_in": "Raman", "gruneisen_parameter": 1.53, "slope_cm-1_per_GPa": 1.4, "kinetic_energy_and_motion": "Y 80%, O 20%"}, {"frequency_cm-1": 273, "symmetry": "Ag", "allowed_in": "Raman", "gruneisen_parameter": 0.84, "slope_cm-1_per_GPa": 1.1, "kinetic_energy_and_motion": "O 77%, Y 23%"}, {"frequency_cm-1": 283, "symmetry": "B2g", "allowed_in": "Raman", "gruneisen_parameter": -0.17, "slope_cm-1_per_GPa": -0.2, "kinetic_energy_and_motion": "O 98%"}, {"frequency_cm-1": 343, "symmetry": "Ag", "allowed_in": "Raman", "gruneisen_parameter": 0.78, "slope_cm-1_per_GPa": 1.3, "kinetic_energy_and_motion": "O 99%"}, {"frequency_cm-1": 407, "symmetry": "Ag", "allowed_in": "Raman", "gruneisen_parameter": 1.07, "slope_cm-1_per_GPa": 2.1, "kinetic_energy_and_motion": "O 97%"}, {"frequency_cm-1": 468, "symmetry": "Ag", "allowed_in": "Raman", "gruneisen_parameter": 2.44, "slope_cm-1_per_GPa": 5.5, "kinetic_energy_and_motion": "O 100%; stretches Al–O"}, {"frequency_cm-1": 548, "symmetry": "Ag", "allowed_in": "Raman", "gruneisen_parameter": 1.04, "slope_cm-1_per_GPa": 2.7, "kinetic_energy_and_motion": "O 100%"}, {"frequency_cm-1": 704, "symmetry": "B2g", "allowed_in": "Raman", "gruneisen_parameter": 1.55, "slope_cm-1_per_GPa": 5.2, "kinetic_energy_and_motion": "O 100%; stretches Al–O"}, {"frequency_cm-1": 737, "symmetry": "B3g", "allowed_in": "Raman", "gruneisen_parameter": 1.56, "slope_cm-1_per_GPa": 5.5, "kinetic_energy_and_motion": "O 100%; stretches Al–O"}], "other_modes_as_cm-1_and_gruneisen_parameter": [[130, 1.7], [155, 1.1], [164, 1.9], [170, 1.32], [191, 1.92], [212, 1.09], [224, 2.23], [233, 1.36], [234, 2.01], [245, 1.44], [252, 1.21], [257, 0.66], [265, 1.13], [343, 1.76], [353, 1.17], [365, 1.2], [366, 1.04], [381, 1.1], [393, 1.22], [394, 0.87], [401, 1.88], [416, 1.36], [425, 1.57], [433, 1.6]], "bulk_modulus_GPa": 209, "percent_change_of_axes_for_1_percent_of_volume": {"a": 0.41, "b": 0.32, "c": 0.28}}, "measured": ["Measured: bulk modulus 200.4 GPa.", "Measured: bulk modulus 192 GPa (isothermal equation of state from diffraction to 8.8 GPa).", "Measured: bulk modulus 192 GPa."], "ground_state": {"method": "r²SCAN", "program": "dft", "energy_above_hull_meV_per_atom": 0, "magnetic_order": "none"}, "notes_on_the_results": {"notes": ["23 more frequencies, from 437 to 680 cm⁻¹, aren't listed.", "A separate calculation of its harmonic spectrum, by frozen waves, found no imaginary mode at its own wavevectors."]}, "run_times": {"this_property": ["r²SCAN relaxation in a fixed cell, 6 runs (20 atoms, 200 k-points): from 10 s (1 step) to 49 s (5 steps) on 16 vCPUs, summing to 2.7 min.", "r²SCAN DFPT Γ-point phonons with their ground state, 3 runs (20 atoms, 54 k-points): 1.8 to 3.6 min each on 16 vCPUs (AMD EPYC), summing to 8.9 min.", "Together these used 3.1 vCPU-hours."]}}